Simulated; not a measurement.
{"formula": "Na2NbF6", "space_group": "P4_2/mnm", "property": "lattice thermal conductivity", "of": {"temperature_K": 300}, "method": {"name": "harmonic phonons by finite displacements in r²SCAN", "program": "Our DFT code for the forces and phonopy 4.13 for the interpolation, with our own scripts for the force constants and sums", "known_error": "In our tests of r²SCAN, 11 of 136 crystals with a measured structure had an imaginary mode, and in 7 crystals whose lowest mode was at 20i to 73i cm⁻¹, VASP's lay within 9 cm⁻¹ of it."}, "notes": ["The remaining notes are on the crystal's structure and ground state.", "r²SCAN can choose the wrong magnetic order, or give one to a crystal that really has none."], "caution": "Some of these results are doubtful; see the notes after them.", "values": {"conductivity_W_per_m_K": null}, "structure": {"cell": {"a": 4.997, "c": 10.28}, "sites": [["Na", "4e", 0, 0, 0.3326], ["Nb", "2a", 0, 0, 0], ["F", "4f", 0.275, 0.275, 0], ["F", "8j", 0.3142, 0.3142, 0.3517]], "relaxed_in": "r²SCAN", "starting_structure": "a measured one from the Crystallography Open Database"}, "ground_state": {"method": "r²SCAN", "program": "our DFT code", "energy_above_hull_meV_per_atom": 8, "magnetic_order": "ferromagnetic", "kind_of_order_is_decided_in_this_method": false}, "notes_on_the_results": {"notes": ["No conductivity was calculated, since the Boltzmann equation needs every phonon to be real.", "There are imaginary modes at 6 of the 6 wavevectors that were calculated. The lowest calculated mode is 116i cm⁻¹ at M. It has 100% of its kinetic energy on F, and moves the atoms mostly perpendicular to c. F moves furthest. So the crystal would distort at 0 K, unless zero-point motion prevents it. Heat can make such a structure stable, which harmonic phonons can't show.", "The remaining notes are on the crystal's structure and ground state.", "The magnetic order is undecided, since the lowest states are too close to rank with confidence.", "Without a U, the gap in r²SCAN of a compound with moments on an open d shell can be several times too narrow."]}, "run_times": {"this_property": ["Our DFT code, r²SCAN single point, 42 runs (spin-polarised): from 16 s (18 atoms, 256 k-points) to 4.7 min (36 atoms, 128 k-points) on 16 vCPUs, summing to 1.8 h.", "Our DFT code, PBEsol+U single point, 5 runs (18 atoms, spin-polarised): from 8 s (75 k-points) to 20 s (144 k-points) on 4 vCPUs (AMD EPYC), summing to 54 s.", "Our DFT code, PBEsol+U search for the lowest filling of the orbitals, 2 runs (18 atoms, 8 k-points, spin-polarised, light settings): 6 to 55 s each on 4 vCPUs (AMD EPYC).", "Our DFT code, PBEsol+U relaxation (18 atoms, 75 k-points, spin-polarised, 6 steps): 9 s on 16 vCPUs (AMD EPYC).", "Our DFT code, PBEsol+U single point with band energies (18 atoms, 144 k-points, bands at 45 k-points, spin-polarised): 12 s on 16 vCPUs (AMD EPYC).", "Our DFT code, PBEsol+U single point with band energies (18 atoms, 144 k-points, bands at 18 k-points, spin-polarised): 17 s on 4 vCPUs (AMD EPYC).", "Our DFT code, PBEsol+U DFPT permittivity and Born charges with their ground state (18 atoms, 64 k-points, further k-points of its own for the field's response, spin-polarised): 88 s on 16 vCPUs (AMD EPYC).", "phonopy, phonon spectrum and thermal properties from given force constants (18 atoms): 3 s on 4 vCPUs (AMD EPYC).", "phonopy, phonon density of states from given force constants (18 atoms): 2 s on 4 vCPUs (AMD EPYC).", "Together these used 29 vCPU-hours."]}}